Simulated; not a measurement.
{"formula": "V2Cr2Al", "space_group": "R-3m", "property": "band gap", "method": {"name": "HSE06, without phonons or spin–orbit coupling", "program": "dft", "known_error": "In our tests HSE06 closed several narrow gaps, of up to 0.3 eV, and an optical one of 0.75 eV. A zero can also be false where the real crystal has a lower symmetry."}, "notes": ["The remaining notes are on the crystal's structure and ground state.", "r²SCAN puts the magnetic metals Cr, Fe and Co too low in energy beside many of their compounds, so one that has been made can seem unstable, most of all where that element is among its competing phases.", "r²SCAN can give a metal moments that are too large, or that the real one lacks, and can choose the wrong order."], "values": {"band_gap_eV": 0.0}, "structure": {"cell": {"a": 4.239, "c": 13}, "sites": [["V", "6c", 0, 0, 0.2092], ["Cr", "6c", 0, 0, 0.4076], ["Al", "3a", 0, 0, 0]], "relaxed_in": "r²SCAN", "starting_structure": "a calculated one from the Alexandria database"}, "ground_state": {"method": "r²SCAN", "program": "dft", "energy_above_hull_meV_per_atom": 82, "band_gap_eV": 0.0, "magnetic_order": "antiferromagnetic"}, "notes_on_the_results": {"notes": ["The bands touch, cross or nearly do, so any gap is under 0.05 eV.", "The band edges aren't followed once the gap has closed, so how far the bands overlap or have crossed is unknown."]}, "run_times": {"this_property": ["HSE06 single point with band energies (10 atoms, 121 k-points, bands at 11 k-points, spin-polarised): 52 s on 16 vCPUs (AMD EPYC).", "HSE06 single point (10 atoms, 121 k-points, spin-polarised): 18 s on 16 vCPUs (AMD EPYC).", "Together these used 19 vCPU-minutes."]}}